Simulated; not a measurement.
{"series": "The ions of Mo(acac)ₙ, in the gas", "what_changes": "the number of acac ligands, n", "about": "These values are gathered from the members' own records, and the series may have further members that aren't given here. A pair of members is compared in the methods that have both. The methods disagree on it if two put it in opposite orders, each by more than any stated margin, and it's otherwise too close to tell if one is within that margin. Signs are counted likewise. A percentage is null where the mean size is within the margin. Agreement between methods doesn't show that they're right.", "quantities": [{"quantity": "the vertical ionisation energy, in eV", "methods_and_checks": ["Single points in PySCF, in a triple-zeta basis with diffuse functions (quadruple zeta for CCSD(T)), on ωB97X-D3(BJ) structures, with a shared spin–orbit shift and, unless the value is vertical, zero-point energy. A member may never have been made. The check that follows covers only the members that are marked as within it. On 24 measured vertical ionisation energies of transition metals' compounds (d⁰ and d¹⁰ halides and oxides, metallocenes and two carbonyls), ωB97M-V is off by a mean of 0.22 eV (2.3%), which passes the limit of 5% that was set beforehand, as do its trends."], "members": [{"member": "Mo(acac)", "note": "The methods disagree on the spin of Mo(acac): the quartet is lower in PBE0-D3(BJ) and r²SCAN-D4, by up to 0.12 eV. The relaxed Mo(acac) is taken as the sextet in every method.", "ωB97M-V": 5.7, "PBE0-D3(BJ)": 5.75, "r²SCAN-D4": 5.81, "B2GP-PLYP-D3(BJ)": 5.68, "CCSD(T)": 5.83}, {"member": "Mo(acac)2", "note": "In r²SCAN-D4, Mo(acac)2⁺ at the neutral's structure slid away from the electronic state that it started in.", "ωB97M-V": 6.43, "PBE0-D3(BJ)": 6.47, "r²SCAN-D4": 6.34, "B2GP-PLYP-D3(BJ)": 6.5}, {"member": "Mo(acac)3", "ωB97M-V": 6.43, "PBE0-D3(BJ)": 6.28, "r²SCAN-D4": 6.08, "B2GP-PLYP-D3(BJ)": 6.3}], "agreement": {"margin": 0.05, "all methods": {"on_each_member's_sign": {"agree": 3, "disagree": 0}, "on_each_pair's_order": {"agree": 2, "disagree": 0, "too_close_to_tell": 1}}, "PBE0-D3(BJ) against ωB97M-V": {"on_each_member's_sign": {"agree": 3, "disagree": 0}, "on_each_pair's_order": {"agree": 2, "disagree": 0, "too_close_to_tell": 1}, "mean_difference": -0.02, "mean_absolute_difference_as_percent_of_the_mean_size": 1.3, "mean_absolute_difference_in_changes_between_members_as_percent_of_their_mean_size": 27.4}, "r²SCAN-D4 against ωB97M-V": {"on_each_member's_sign": {"agree": 3, "disagree": 0}, "on_each_pair's_order": {"agree": 2, "disagree": 0, "too_close_to_tell": 1}, "mean_difference": -0.11, "mean_absolute_difference_as_percent_of_the_mean_size": 3.0, "mean_absolute_difference_in_changes_between_members_as_percent_of_their_mean_size": 63.0}, "B2GP-PLYP-D3(BJ) against ωB97M-V": {"on_each_member's_sign": {"agree": 3, "disagree": 0}, "on_each_pair's_order": {"agree": 2, "disagree": 0, "too_close_to_tell": 1}, "mean_difference": -0.0267, "mean_absolute_difference_as_percent_of_the_mean_size": 1.2, "mean_absolute_difference_in_changes_between_members_as_percent_of_their_mean_size": 27.4}}}, {"quantity": "the adiabatic ionisation energy, in eV", "methods_and_checks": ["Single points in PySCF, in a triple-zeta basis with diffuse functions (quadruple zeta for CCSD(T)), on ωB97X-D3(BJ) structures, with a shared spin–orbit shift and, unless the value is vertical, zero-point energy. A member may never have been made. Each ion has the lowest form that any start reached. Other isomers weren't searched for, and may lie lower. The check that follows covers only the members that are marked as within it. On 23 measured adiabatic ionisation energies of transition metals' compounds (small oxides, carbonyls, Cp compounds and three monofluorides), ωB97M-V is off by a mean of 0.22 eV (2.9%), which passes the limit of 5% that was set beforehand, as do its trends."], "members": [{"member": "Mo(acac)", "note": "The methods disagree on the spin of Mo(acac): the quartet is lower in PBE0-D3(BJ) and r²SCAN-D4, by up to 0.12 eV. The relaxed Mo(acac) is taken as the sextet in every method.", "ωB97M-V": 5.31, "PBE0-D3(BJ)": 5.3, "r²SCAN-D4": 5.36, "B2GP-PLYP-D3(BJ)": 5.24, "CCSD(T)": 5.42}, {"member": "Mo(acac)2", "ωB97M-V": 5.93, "PBE0-D3(BJ)": 5.86, "r²SCAN-D4": 5.79, "B2GP-PLYP-D3(BJ)": 5.88}, {"member": "Mo(acac)3", "ωB97M-V": 5.77, "PBE0-D3(BJ)": 5.67, "r²SCAN-D4": 5.49, "B2GP-PLYP-D3(BJ)": 5.68}], "agreement": {"margin": 0.05, "all methods": {"on_each_member's_sign": {"agree": 3, "disagree": 0}, "on_each_pair's_order": {"agree": 3, "disagree": 0}}, "PBE0-D3(BJ) against ωB97M-V": {"on_each_member's_sign": {"agree": 3, "disagree": 0}, "on_each_pair's_order": {"agree": 3, "disagree": 0}, "mean_difference": -0.06, "mean_absolute_difference_as_percent_of_the_mean_size": 1.1, "mean_absolute_difference_in_changes_between_members_as_percent_of_their_mean_size": 14.5}, "r²SCAN-D4 against ωB97M-V": {"on_each_member's_sign": {"agree": 3, "disagree": 0}, "on_each_pair's_order": {"agree": 3, "disagree": 0}, "mean_difference": -0.123, "mean_absolute_difference_as_percent_of_the_mean_size": 2.8, "mean_absolute_difference_in_changes_between_members_as_percent_of_their_mean_size": 53.2}, "B2GP-PLYP-D3(BJ) against ωB97M-V": {"on_each_member's_sign": {"agree": 3, "disagree": 0}, "on_each_pair's_order": {"agree": 3, "disagree": 0}, "mean_difference": -0.07, "mean_absolute_difference_as_percent_of_the_mean_size": 1.2, "mean_absolute_difference_in_changes_between_members_as_percent_of_their_mean_size": 6.5}}}, {"quantity": "the adiabatic electron affinity, in eV", "methods_and_checks": ["Single points in PySCF, in a triple-zeta basis with diffuse functions (quadruple zeta for CCSD(T)), on ωB97X-D3(BJ) structures, with a shared spin–orbit shift and, unless the value is vertical, zero-point energy. A member may never have been made. Each ion has the lowest form that any start reached. Other isomers weren't searched for, and may lie lower. The check that follows covers only the members that are marked as within it. On 36 measured adiabatic electron affinities of transition metals' compounds (mostly oxides and carbonyls, with only two halides), ωB97M-V is off by a mean of 0.20 eV (9.8%), which passes the limit of 12% that was set beforehand, as do its trends."], "members": [{"member": "Mo(acac)", "note": "The methods disagree on the spin of Mo(acac): the quartet is lower in PBE0-D3(BJ) and r²SCAN-D4, by up to 0.12 eV. The relaxed Mo(acac) is taken as the sextet in every method. The methods disagree on the spin of Mo(acac)⁻: the septet is lower in ωB97M-V, by up to 0.02 eV. The relaxed Mo(acac)⁻ is taken as the quintet in every method. Its own record has more doubts.", "ωB97M-V": 0.71, "PBE0-D3(BJ)": 0.9, "r²SCAN-D4": 0.95, "B2GP-PLYP-D3(BJ)": 0.73, "CCSD(T)": 0.88}, {"member": "Mo(acac)2", "note": "Mo(acac)2⁻ has 1 new Mo–C contact at a bonding distance (2.08 Å). So this value isn't comparable with an intact ion's. The methods disagree on the spin of Mo(acac)2⁻: the doublet is lower in PBE0-D3(BJ) and r²SCAN-D4, by up to 0.15 eV. The relaxed Mo(acac)2⁻ is taken as the quartet in every method.", "ωB97M-V": 0.54, "PBE0-D3(BJ)": 0.57, "r²SCAN-D4": 0.71, "B2GP-PLYP-D3(BJ)": 0.6}, {"member": "Mo(acac)3", "note": "In PBE0-D3(BJ), r²SCAN-D4 and B2GP-PLYP-D3(BJ) the vertical affinity is above the adiabatic one, by up to 0.27 eV in electronic energy, which a method's own lowest structures and states couldn't give. These are single points on ωB97X-D3(BJ)'s, so at least one of the two values is poor there. Its own record has more doubts.", "ωB97M-V": 0.39, "PBE0-D3(BJ)": 0.59, "r²SCAN-D4": 0.8, "B2GP-PLYP-D3(BJ)": 0.32}], "agreement": {"margin": 0.05, "all methods": {"on_each_member's_sign": {"agree": 3, "disagree": 0}, "on_each_pair's_order": {"agree": 2, "disagree": 1}}, "PBE0-D3(BJ) against ωB97M-V": {"on_each_member's_sign": {"agree": 3, "disagree": 0}, "on_each_pair's_order": {"agree": 2, "disagree": 0, "too_close_to_tell": 1}, "mean_difference": 0.14, "mean_absolute_difference_as_percent_of_the_mean_size": 25.6, "mean_absolute_difference_in_changes_between_members_as_percent_of_their_mean_size": 53.1}, "r²SCAN-D4 against ωB97M-V": {"on_each_member's_sign": {"agree": 3, "disagree": 0}, "on_each_pair's_order": {"agree": 2, "disagree": 1}, "mean_difference": 0.273, "mean_absolute_difference_as_percent_of_the_mean_size": 50.0, "mean_absolute_difference_in_changes_between_members_as_percent_of_their_mean_size": 75.0}, "B2GP-PLYP-D3(BJ) against ωB97M-V": {"on_each_member's_sign": {"agree": 3, "disagree": 0}, "on_each_pair's_order": {"agree": 3, "disagree": 0}, "mean_difference": 0.00333, "mean_absolute_difference_as_percent_of_the_mean_size": 9.1, "mean_absolute_difference_in_changes_between_members_as_percent_of_their_mean_size": 40.6}}}, {"quantity": "the peak of the total cross section for ionisation by electrons, in Å²", "methods_and_checks": ["The binary-encounter-Bethe (BEB) model, on PySCF's Hartree–Fock orbitals with its threshold moved to DFT's ionisation energy, or on G₀W₀'s levels from ωB97X-D3(BJ). Both have core potentials beyond Ne. On 1 measured peak cross section of a transition metal's compound, BEB on Hartree–Fock's levels is off by 0.30 Å² (2.0%), but that is too few to judge."], "members": [{"member": "Mo(acac)", "note": "The methods disagree on the spin of Mo(acac): the quartet is lower in PBE0-D3(BJ) and r²SCAN-D4, by up to 0.12 eV. The relaxed Mo(acac) is taken as the sextet in every method.", "BEB on Hartree–Fock's levels": 18.9, "BEB on G₀W₀'s levels": 22.9}, {"member": "Mo(acac)2", "BEB on Hartree–Fock's levels": 32.9, "BEB on G₀W₀'s levels": 39.2}, {"member": "Mo(acac)3", "BEB on Hartree–Fock's levels": 46.8, "BEB on G₀W₀'s levels": 55.8}], "agreement": {"BEB on G₀W₀'s levels against BEB on Hartree–Fock's levels": {"on_each_member's_sign": {"agree": 3, "disagree": 0}, "on_each_pair's_order": {"agree": 3, "disagree": 0}, "mean_difference": 6.43, "mean_absolute_difference_as_percent_of_the_mean_size": 19.6, "mean_absolute_difference_in_changes_between_members_as_percent_of_their_mean_size": 17.9}}}, {"quantity": "the mean static electronic polarisability, in Å³", "methods_and_checks": ["ωB97M-V without its VV10 term, in PySCF, with all electrons in x2c-TZVPPall and diffuse functions. The polarisability is the electronic part alone, from the dipole in small static fields. The check that follows covers only the members that are marked as within it. On 16 measured polarisabilities (of hydrides, halides, three metallocenes and OsO4), ωB97M-V is off by a mean of 0.31 Å³ (3.6%), which passes the limit of 6% that was set beforehand, as do its trends."], "members": [{"member": "Mo(acac)", "note": "The methods disagree on the spin of Mo(acac): the quartet is lower in PBE0-D3(BJ) and r²SCAN-D4, by up to 0.12 eV. The relaxed Mo(acac) is taken as the sextet in every method.", "ωB97M-V": 24.1}, {"member": "Mo(acac)2", "ωB97M-V": 28.0}, {"member": "Mo(acac)3", "ωB97M-V": 38.0}]}]}